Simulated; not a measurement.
{"film": "RuSi", "face": "CsCl-type RuSi(110)", "precursor": "RuCl4", "co_reactants": ["SiH3N(CH3)2"], "about": "A calculated cycle of thermal atomic layer deposition (ALD), in growth on one face of the film itself, so it says nothing of nucleation on another material. Its values are calculated, and use a measurement only where they say so. The precursor and the process may never have been tried, and volatility wasn't calculated. * marks an adsorbed species, (g) a gas and (s) a solid. Formulas show which atoms are joined, and no multiple bonds.", "caveat": "In rev-vdW-DF2's tests of this slab with Cl, CO and an adatom, a finer k-mesh than the energies' moved an energy of adsorption by up to 0.03 eV (1.5%), a wider cell (where the site was the same) by 0.02 eV (1.1%), and more held layers by 0.04 eV (2.2%), where the percentages are of those energies' mean size. The film is taken to be this form of the crystal, though it may grow in another, or be amorphous.", "series": ["Thermal ALD on CsCl-type RuSi(110) with SiH3N(CH3)2, in which the metal's precursor changes", "Thermal ALD on CsCl-type RuSi(110) from RuCl4, in which the co-reactant changes", "Thermal ALD from RuCl4 and SiH3N(CH3)2, in which the film or its face changes"], "conditions": "RuCl4 at 10 Pa for 2 s, then SiH3N(CH3)2 at 100 Pa for 10 s, each followed by 5 s in vacuum. Single RuCl4 units are in equilibrium with larger molecules, which are taken to land as such units with no barrier.", "method": {"slab": "The slab was cut from the crystal at rev-vdW-DF2's lattice (a = 2.931 Å), and is 6.3 Å thick, with its lowest 50% of atoms held and Ru and Si outermost. In rev-vdW-DF2 it had the lowest surface energy of 8 endings of 5 low-index faces that aren't polar, each in its smallest cell, at chemical potentials midway between those of the film's equilibria with its two neighbouring solids.", "dft": "Plane-wave PAW DFT in our DFT code. Each adsorbed fragment and each step was calculated alone on a slab about 11 to 14 Å wide. Learned potentials proposed poses and paths, and rev-vdW-DF2 gave the structures and the adsorbates' harmonic vibrations. r²SCAN+rVV10, optB88-vdW and RPBE are single points on those. optB88-vdW is close kin to rev-vdW-DF2, so their agreement shows little. RPBE has no dispersion, and can leave a molecule unbound on those structures, which acts as a false barrier to its landing, so its kinetics means little for bulky precursors.", "network": "The steps were listed by rule: the loss of each ligand, the scissions of small fragments, chosen transfers of H and of ligands, and the ways to volatile products. A step outside that list may be faster. A metal complex or silane that any of our cycles doses is taken only in the pose in which it lands, even where a step makes it on the face. Some have a form that is lower by 0.2 to about 2 eV, so such a step can be far too slow. A larger ligand breaks down only by the one or two routes that a rough search with the learned potential PET-MAD found easiest, and takes H in one order. That choice matters: for one Ru precursor, adding other cycles' carbon fragments cut the growth 7 to 600 times, and the precursor's own deposition thousands of times.", "rates": "Harmonic transition-state theory, on the adsorbates' own modes less a saddle's lowest, with those under 50 cm⁻¹ raised to that, and ideal gases with their full entropy. There's no tunnelling, and equivalent paths count once. Diffusion and a molecule's landing in its adsorbed state are assumed to have no barrier. An atom joins or leaves a solid, with no barrier, as a bare adatom. On a flat face a lone one usually lies well above the solid, so the last ligand may leave more easily at a real step or island. A metal atom can also do so with one of the face's O, as at a kink, and in a further run with one halogen. Either can give etching, which may or may not be real. Where DFT's layers of a compound film's own elements, or of Al or Zn, gather into islands, atoms also pass straight between those and the solids, which can speed etching as well as growth, though a step's values are a lone adatom's. Other atoms first have to leave theirs.", "simulation": "Our own mean-field rate equations, with 15 sites a nm² and nothing fitted to measurements, ran from the clean face for up to 100 cycles. Residues can go on building up for thousands, so even a growth that isn't marked as still changing may later fall, or stop. By-products never return, one with a metal, Si or B but no C or H leaves no faster than its vapour pressure in that functional allows (where it isn't also a reactant, and the calculated solids and 100 Pa of O2 can make it up; RPBE's is often many powers of ten above the others', and can give false etching), and the face keeps its structure. In a cycle, residues stay on top and block the face, and a solid that their chemical potentials favour is only noted. The precursor was also run by itself, on the steps that all its cycles on this face share, and once more with its metal's carbides, nitrides, oxides and phosphides free to grow and one atomic layer of the film within reach. Any carbon of its own can also become graphite, with no barrier, in a third such run, and in no other. In those three its own O, and its N except on a nitride, are crowded as its other fragments are. No other solid has a surface of its own, so the model can miss the growth of an oxide that ends a real window. The cycles ended sooner only where they repeated exactly, or were very slow to integrate. Any others are marked as still changing if their deposit varied by over 5% plus 0.005 atoms a nm² in the last 30, unless they swing. A swing's mean can depend on the time steps. The metal and each calculated compound of the film's two elements can grow, with no barrier to nucleation or to mixing, though a bare metal atom reaches a compound only through its pure solid, and one atomic layer of the earlier film can react in each cycle, or in the whole of a reactant's run by itself. Many windows rest on that depth. Si or B that nothing takes up stays adsorbed, so its dose limits itself by assumption. Bare foreign adatoms that are under 1e-20 a site name no solid, unless the face also holds islands of them, or bare carbon chains. A gas whose solids weren't calculated is assumed to have another halide's vapour pressure: RuCl3 takes RuI3's. In rev-vdW-DF2 at 300 °C, 37 pairs of one metal's like chlorides, bromides and iodides, of which at least one was under 100 Pa, differed by a mean 0.8 powers of ten (6% of the free energy of vaporisation), and Mo's and Rh's fluorides by up to 4.", "crowding": "A fragment's binding weakens as in DFT's layers of it, or of one with the same two or more atoms other than H, and steeply beyond the densest, which a small cell can make too sharp for a large ligand. Any other, and NH3, is raised by the layer's spreading pressure times its van der Waals footprint, and if it's volatile by at most its binding. Any attraction in DFT's layers is left out, unless single atoms gather into islands. A gas with a calculated vapour pressure counts as volatile above 1e-4 Pa, a sharp switch that can itself start or stop the growth. Only this cycle's own layers lend their curves, so another cycle on this face may crowd the same fragment differently. A molecule that may lie on top of the layer takes almost no room, so one that evaporates slowly can pile up past a layer. A metal complex's saddle is raised as its reactants are, and any other by the mean of its two sides. There are no hydrogen bonds between unlike species, so NH3 and H2O are hindered too much. In 5678 of our rev-vdW-DF2 calculations of a fragment or a saddle in a layer of another, made after this rule was chosen, the mean rise was 0.52 eV, and 0.80 eV by this rule, whose mean error was 0.50 eV (77% of the rises' mean size). 40% of those layers were of O, CO, Cl or F, and 75% on pure metals. A full layer can jam, since a step's products need their whole size in it, which can give a false lack of growth. Growth can be very sensitive to those sizes: making one residue 7% smaller cut one cycle's a hundredfold, and giving fragments that differ only in H their own sizes, in place of one, moved some onsets by over 200 K, in several functionals alike. The model also assumes that H crowds only H, that bare metal atoms crowd only each other, that a co-reactant's own O, N, halogen, Si, B, Al or Zn species crowd only each other (but for O beside a halide or oxide precursor), and that all the rest crowd each other. In DFT's layers those groups do crowd each other. The assumption stands in for a real layer's defects and for reactions on top of it, so the groups' amounts can add up to more than a real face holds. One further run has a single group. Where a layer was calculated in two cells, and its lone fragment binds more strongly in the wider one than in the narrower, that gain is left out, as is any smaller repulsion."}, "checks_against_measurements": ["This model missed our pass mark against published processes (70% of each outcome right, and temperatures within 50 K, better than guessing their median and 75% in order). So did an earlier version, whose cases guided its changes. It ran at its own doses, on flat faces, and is fitted to no case, but wasn't built blind to any. Growth counted, self-limited or not, at any temperature that the paper tried, unless one foreign solid stayed favoured. The figures are rev-vdW-DF2's. Its new cases are too few for a pass. Of 6 processes that grew the metal, it grew it in 3, but all of those are just old cases with one more dose. In 6 that grew an oxide or a nitride, it grew no metal, but nothing else either. For 7 precursors, its temperatures of decomposition were a mean 219 K from the published ones (42% of the absolute temperature; +162 K with its sign), or 120 K (23%; +40 K) if their carbon can become graphite, against 85 K for guessing their median. Many of the published ones are only upper bounds, and one is disputed. On the old cases, which are no test of the changes, it grew the metal in 19 of the 24 that did (RPBE in 4, and rev-vdW-DF2 in 2 if every adsorbate crowds every other), and wrongly in 3 of the 11 that didn't. It was off by 78 K (16%; +58 K) in 18 lowest reported temperatures of growth, against 47 K for guessing, and by 267 K (50%; +255 K) in 8 of decomposition, or 126 K (24%; +37 K) with graphite, against 86 K. Temperatures outside 50 to 650 °C count as those ends, and without graphite 9 of the 15 precursors didn't decompose below 650 °C. Most of the processes that grew the metal burn the ligands of Ru, Rh or Ir, and none confirms the model's growth from a chloride, or of a silicide or an aluminide.", "Against the tabulated enthalpies of 26 whole reactions of 12 precursors (halides, carbonyls and RuO₄), for each molecule of precursor, the mean absolute error was 1.57 eV (47% of the mean size) in rev-vdW-DF2, 1.59 (47%) in r²SCAN+rVV10, 1.94 (57%) in optB88-vdW and 1.76 (52%) in RPBE. Every one was too far uphill in every method, so the methods' spread doesn't show this error. VASP repeated three of them in all but RPBE, and was a further 0.05 to 0.36 eV uphill (2% to 13% of the error). In rev-vdW-DF2, 93 differences between them of over 0.3 eV (5.1 on average) were 15% off, and 95% had the right sign. So rev-vdW-DF2 missed our pass mark (0.5 eV and 15%). For 3 that burn two precursors' ligands, the mean absolute error was 5.53 eV (8.9% of the mean size) in rev-vdW-DF2, 4.46 (7.1%) in r²SCAN+rVV10, 5.67 (9.1%) in optB88-vdW and 4.88 (7.8%) in RPBE. So rev-vdW-DF2 missed our pass mark (the same).", "Against 15 barriers of small molecules on Ru, Rh, Ir and NiAl, derived from measurements (three are those of functionals that match molecular beams, one of them RPBE), the mean absolute error was 0.41 eV (46% of the mean size) in rev-vdW-DF2, 0.50 (55%) in r²SCAN+rVV10, 0.35 (39%) in optB88-vdW and 0.16 (18%) in RPBE. On average rev-vdW-DF2 put the 7 from the gas 0.56 eV (77%) too low, the 5 splittings on the surface 0.29 eV (31%) too low and the 3 recombinations 0.28 eV (22%) too high. In rev-vdW-DF2, 29 differences between them of over 0.2 eV (0.87 on average) were 58% off, and 86% had the right sign. So rev-vdW-DF2 missed our pass mark (0.2 eV and 25%, with differences under 50% off and 85% right in sign). RPBE met it. Trends between faces are barely tested. No measured case had a halogen, a precursor or a large ligand, or was on Mo or a silicide.", "Against 9 binding energies of H, O and small molecules on Ru, Rh and Ir, derived from measurements, the mean absolute error was 0.33 eV (29% of the mean size) in rev-vdW-DF2, 0.49 (43%) in r²SCAN+rVV10, 0.33 (29%) in optB88-vdW and 0.29 (25%) in RPBE. In rev-vdW-DF2, all of them were too strong. RPBE's error is mostly that of NH₃ and two alkanes, which it binds too weakly or not at all. In rev-vdW-DF2, 7 differences between them of over 0.2 eV (0.61 on average) were 25% off, and 100% had the right sign. So rev-vdW-DF2 missed our pass mark (0.2 eV and 25%, with differences under 50% off and 85% right in sign). Trends between faces are barely tested. No measured case had a halogen, a precursor or a large ligand, or was on Mo or a compound."], "this_network": {"fragments": 72, "steps": {"with a saddle": 111, "with an estimated top": 4, "dropped, since a fragment of theirs falls apart by itself": 1}, "layers": 17}, "how_steps_are_given": "Each functional's list is the reaction energy and the barrier (electronic, in eV), and log10 of the rate constant per second at 200, 300 and 400 °C. All are for the bare face, and count from reactants that lie apart, so crowding changes them. A rate is the constant times each reactant's coverage, and a landing's is for one site at its dose's pressure. The bonds and the prefactor are rev-vdW-DF2's, and the prefactor goes with the electronic barrier at 300 °C. The lists of fastest steps rank only scissions, chosen transfers and desorption, and not additions or most other reverse steps, which may be faster.", "cycle": {"simulation": "rev-vdW-DF2's at 250 °C", "outcome": "self-limited growth, off the film's composition, with solid C favoured; a dose converts or removes nearly all of the main solid within reach, so the amounts may depend on that assumed depth", "its last cycle's balance for each Ru atom, to two figures, without traces but with side reactions, which an endless supply of gas can make huge": "0.99 RuCl4(g) + 3 SiH3N(CH3)2(g) → 0.5 Ru2Si3(s) + 0.2 SiCl4(g) + 0.58 SiHCl3(g) + 2.9 CH3NCH2(g) + 0.68 SiCl2(g) + 0.09 HCN(g) + 5.7 H2(g) + 0.092 HCl(g)", "route": "One closed route along that cycle's net flows, for one unit of Ru2Si3. Others run beside it, so its net reaction needn't be the balance.", "net": {"reaction": "2 RuCl4(g) + 17/3 SiH3N(CH3)2(g) → Ru2Si3(s) + 8/3 SiHCl3(g) + 17/3 CH3NCH2(g) + 10 H2(g)", "electronic energy, and free energy at 200, 300 and 400 °C with each gas at 1 bar, in eV": {"rev-vdW-DF2": [-5.47, -12.64, -13.88, -15.13], "r²SCAN+rVV10": [-4.89, -12.05, -13.29, -14.54], "optB88-vdW": [-4.7, -11.87, -13.1, -14.35], "RPBE": [-5.41, -12.58, -13.81, -15.07]}, "agreement": "The functionals agree on the sign at 300 °C, where they differ by up to 0.78 eV, or 6% of its mean size.", "by_other_methods": {"about": "Enthalpy at 298 K, partly from measurement. The gases and the solid's free atoms are in each method, in Gaussians, with rev-vdW-DF2's vibrations. The atoms condense by their elements' measured enthalpies of sublimation (CRC Handbook, 2000), and a compound forms from its elements in rev-vdW-DF2. It has no spin–orbit coupling, whose lowering of a heavy atom would put deposition further downhill. No rate or simulation uses it. Against the tabulated enthalpies of 12 reductions of gaseous halides and oxides by H₂, the mean absolute error was 0.46 eV (20% of the mean size) in ωB97M-V, 0.55 (23%) in ωB97M(2) and 0.35 (15%) in CCSD(T). So ωB97M-V missed our pass mark (0.5 eV and 15%). On the 26 reactions by which the slabs' methods were checked, the mean absolute error was 0.72 eV (21% of the mean size) in ωB97M-V, 0.85 (25%) in ωB97M(2) and 0.32 (9.4%) in CCSD(T). On the 3 that burn ligands, the mean absolute error was 1.68 eV (2.7% of the mean size) in ωB97M-V, 1.68 (2.7%) in ωB97M(2) and 0.32 (2.1%) in CCSD(T) (on the 1 that gave a value). No scored case had Rh or Ir.", "enthalpy_at_25_°C_eV": {"CCSD(T)": -8.4, "ωB97M-V": -7.91, "ωB97M(2)": -7.16}}}, "doses": [{"dose": "RuCl4", "sum": "2 RuCl4(g) + 14/3 Si* → 2 RuSi(s) + 8/3 SiCl3*", "steps": [{"step": "RuCl4(g) → RuCl4*", "times": "2", "rev-vdW-DF2": [-4.35, 0.0, 3.7, 3.7, 3.6], "r²SCAN+rVV10": [-4.6, 0.0, 3.3, 3.7, 3.6], "optB88-vdW": [-4.27, 0.0, 3.7, 3.7, 3.6], "RPBE": [-2.34, 0.0, 3.7, 3.7, 3.6]}, {"step": "RuCl4* → RuCl3* + Cl*", "times": "2", "note": "In DFT further bonds parted beyond its top.", "rev-vdW-DF2": [0.02, 0.36, 9.5, 10.1, 10.6], "r²SCAN+rVV10": [0.07, 0.35, 9.6, 10.3, 10.7], "optB88-vdW": [0.02, 0.39, 9.2, 9.9, 10.4], "RPBE": [-0.29, 0.33, 9.8, 10.4, 10.8], "bonds_at_the_saddle": "Ru–Cl 2.83 Å", "log10_prefactor": 13.3}, {"step": "RuCl3* → RuCl2* + Cl*", "times": "2", "rev-vdW-DF2": [-0.17, 0.35, 9.5, 10.2, 10.6], "r²SCAN+rVV10": [-0.21, 0.35, 9.4, 10.1, 10.6], "optB88-vdW": [-0.13, 0.35, 9.5, 10.1, 10.6], "RPBE": [-0.06, 0.51, 7.8, 8.7, 9.4], "bonds_at_the_saddle": "Ru–Cl 3.47 Å", "log10_prefactor": 13.2}, {"step": "RuCl2* → RuCl* + Cl*", "times": "2", "rev-vdW-DF2": [0.56, 3.4, 5.1, 6.3], "r²SCAN+rVV10": [0.65, 0.88, 3.9, 5.5, 6.7], "optB88-vdW": [0.55, 0.89, 3.7, 5.4, 6.6], "RPBE": [0.38, 0.87, 4.0, 5.6, 6.7], "bonds_at_the_saddle": "Ru–Cl 3.66 Å", "log10_prefactor": 13.2}, {"step": "RuCl* → Ru* + Cl*", "times": "2", "rev-vdW-DF2": [0.81, 0.86, 3.4, 5.0, 6.1], "r²SCAN+rVV10": [0.69, 0.73, 4.7, 6.1, 7.0], "optB88-vdW": [0.83, 0.86, 3.4, 5.0, 6.1], "RPBE": [0.95, 0.96, 2.3, 4.1, 5.4], "bonds_at_the_saddle": "Ru–Cl 4.24 Å", "log10_prefactor": 12.5}, {"step": "Ru* → Ru(s)", "times": "2", "reaction_energy_eV": {"rev-vdW-DF2": -1.86, "r²SCAN+rVV10": -1.65, "optB88-vdW": -1.77, "RPBE": -1.63}}, {"step": "2/3 Ru(s) + Si* → 1/3 Ru2Si3(s)", "times": "3", "reaction_energy_eV": {"rev-vdW-DF2": -1.12, "r²SCAN+rVV10": -1.31, "optB88-vdW": -1.09, "RPBE": -1.26}}, {"step": "Ru2Si3(s) → 2 RuSi(s) + Si*", "reaction_energy_eV": {"rev-vdW-DF2": 0.74, "r²SCAN+rVV10": 0.75, "optB88-vdW": 0.87, "RPBE": 0.83}}, {"step": "Cl* + Si* → SiCl*", "times": "8/3", "rev-vdW-DF2": [-0.71, 0.11, 11.0, 11.2, 11.4], "r²SCAN+rVV10": [-0.86, 0.13, 10.8, 11.1, 11.2], "optB88-vdW": [-0.72, 0.08, 11.3, 11.5, 11.6], "RPBE": [-1.0, 0.05, 11.7, 11.8, 11.8], "bonds_at_the_saddle": "Si–Cl 2.49 Å", "log10_prefactor": 12.2}, {"step": "SiCl* + Cl* → SiCl2*", "times": "8/3", "rev-vdW-DF2": [-0.42, 0.13, 10.8, 11.0, 11.2], "r²SCAN+rVV10": [-0.42, 0.17, 10.4, 10.7, 10.9], "optB88-vdW": [-0.49, 0.09, 11.2, 11.4, 11.5], "RPBE": [-0.52, 0.13, 10.8, 11.0, 11.2], "bonds_at_the_saddle": "Si–Cl 2.58 Å", "log10_prefactor": 12.2}, {"step": "SiCl2* + Cl* → SiCl3*", "times": "8/3", "rev-vdW-DF2": [-0.38, 0.42, 7.9, 8.7, 9.3], "r²SCAN+rVV10": [-0.47, 0.43, 7.9, 8.7, 9.2], "optB88-vdW": [-0.44, 0.36, 8.6, 9.3, 9.7], "RPBE": [-0.43, 0.38, 8.4, 9.1, 9.6], "bonds_at_the_saddle": "Si–Cl 4.38 Å", "log10_prefactor": 12.4}]}, {"dose": "SiH3N(CH3)2", "sum": "2 RuSi(s) + 17/3 SiH3N(CH3)2(g) + 8/3 SiCl3* → Ru2Si3(s) + 8/3 SiHCl3(g) + 17/3 CH3NCH2(g) + 10 H2(g) + 14/3 Si*", "steps": [{"step": "SiH3N(CH3)2(g) → SiH3N(CH3)2*", "times": "17/3", "rev-vdW-DF2": [-2.11, 0.0, 5.0, 4.9, 4.9], "r²SCAN+rVV10": [-2.32, 0.0, 5.0, 4.9, 4.9], "optB88-vdW": [-1.94, 0.0, 5.0, 4.9, 4.9], "RPBE": [-0.89, 0.0, 5.0, 4.9, 4.9]}, {"step": "SiH3N(CH3)2* → SiH2N(CH3)2* + H*, with no saddle by assumption", "times": "17/3", "note": "Many starts of SiH3N(CH3)2* fell apart as they relaxed on the learned potential PET-MAD, so the simulation lets it split and rejoin with no saddle, beside any path that has one. DFT didn't test that.", "reaction_energy_eV": {"rev-vdW-DF2": -0.07, "r²SCAN+rVV10": -0.03, "optB88-vdW": -0.1, "RPBE": -0.06}}, {"step": "SiH2N(CH3)2* → SiHN(CH3)2* + H*", "times": "17/3", "rev-vdW-DF2": [0.17, 0.48, 9.1, 9.9, 10.5], "r²SCAN+rVV10": [0.23, 0.59, 8.0, 9.0, 9.7], "optB88-vdW": [0.16, 0.49, 9.0, 9.9, 10.5], "RPBE": [0.18, 0.51, 8.8, 9.7, 10.3], "bonds_at_the_saddle": "Si–H 3.47 Å", "log10_prefactor": 14.2}, {"step": "SiHN(CH3)2* → SiN(CH3)2* + H*", "times": "17/3", "rev-vdW-DF2": [0.06, 0.4, 11.3, 11.9, 12.4], "r²SCAN+rVV10": [-0.03, 0.36, 11.7, 12.3, 12.7], "optB88-vdW": [0.17, 0.53, 9.9, 10.8, 11.4], "RPBE": [-0.24, 0.12, 13.0, 13.1, 13.1], "bonds_at_the_saddle": "Si–H 3.39 Å", "log10_prefactor": 15.4}, {"step": "SiN(CH3)2* → N(CH3)2* + Si*", "times": "17/3", "rev-vdW-DF2": [1.07, 1.23, -0.7, 1.5, 3.1], "r²SCAN+rVV10": [1.25, 1.48, -3.3, -0.6, 1.3], "optB88-vdW": [1.01, 1.1, 0.7, 2.7, 4.1], "RPBE": [1.55, 1.55, -4.1, -1.2, 0.8], "bonds_at_the_saddle": "N–Si 2.65 Å", "log10_prefactor": 12.4}, {"step": "N(CH3)2* → CH3NCH2* + H*", "times": "17/3", "rev-vdW-DF2": [0.12, 0.7, 6.3, 7.4, 8.2], "r²SCAN+rVV10": [0.13, 0.69, 6.5, 7.6, 8.3], "optB88-vdW": [0.24, 0.87, 4.6, 6.0, 7.0], "RPBE": [0.3, 0.89, 4.4, 5.8, 6.9], "bonds_at_the_saddle": "C–H 1.55 Å", "log10_prefactor": 13.6}, {"step": "SiCl3* + H* → SiHCl3*, with no saddle by assumption", "times": "8/3", "note": "Many starts of SiHCl3* fell apart as they relaxed on the learned potential PET-MAD, so the simulation lets it split and rejoin with no saddle, beside any path that has one. DFT didn't test that.", "reaction_energy_eV": {"rev-vdW-DF2": 1.3, "r²SCAN+rVV10": 1.28, "optB88-vdW": 1.22, "RPBE": 1.13}}, {"step": "SiHCl3* → SiHCl3(g)", "times": "8/3", "rev-vdW-DF2": [0.39, 0.39, 12.4, 13.0, 13.1], "r²SCAN+rVV10": [0.52, 0.52, 11.0, 11.8, 12.3], "optB88-vdW": [0.43, 0.43, 12.1, 12.7, 13.0], "RPBE": [-0.53, 0.0, 13.0, 13.1, 13.1], "log10_prefactor": 16.4}, {"step": "CH3NCH2* → CH3NCH2(g)", "times": "17/3", "rev-vdW-DF2": [1.27, 1.27, 5.5, 7.7, 9.2], "r²SCAN+rVV10": [1.37, 1.37, 4.4, 6.8, 8.4], "optB88-vdW": [1.24, 1.24, 5.9, 8.0, 9.4], "RPBE": [0.24, 0.24, 13.0, 13.1, 13.1], "log10_prefactor": 18.8}, {"step": "2 RuSi(s) + Si* → Ru2Si3(s)", "reaction_energy_eV": {"rev-vdW-DF2": -0.74, "r²SCAN+rVV10": -0.75, "optB88-vdW": -0.87, "RPBE": -0.83}}, {"step": "2 H* → H2*", "times": "10", "rev-vdW-DF2": [0.1, 0.2, 10.9, 11.2, 11.5], "r²SCAN+rVV10": [0.07, 0.17, 11.2, 11.5, 11.7], "optB88-vdW": [0.12, 0.24, 10.4, 10.8, 11.2], "RPBE": [0.05, 0.16, 11.3, 11.6, 11.8], "bonds_at_the_saddle": "H–H 1.32 Å", "log10_prefactor": 12.9}, {"step": "H2* → H2(g)", "times": "10", "rev-vdW-DF2": [0.35, 0.35, 11.5, 12.1, 12.4], "r²SCAN+rVV10": [0.48, 0.48, 10.1, 10.9, 11.4], "optB88-vdW": [0.26, 0.26, 12.5, 12.8, 13.1], "RPBE": [0.13, 0.13, 13.0, 13.1, 13.1], "log10_prefactor": 15.1}]}]}, "competing_reactions": {"fastest_steps_of_each_reactant_and_ligand": {"RuCl4*": [{"step": "RuCl4* → RuCl3* + Cl*", "values": "as above"}, {"step": "RuCl4* + Si* → RuCl3* + SiCl*", "rev-vdW-DF2": [-0.69, 0.48, 7.5, 8.3, 9.0], "r²SCAN+rVV10": [-0.79, 0.46, 7.7, 8.5, 9.1], "optB88-vdW": [-0.7, 0.45, 7.8, 8.7, 9.2], "RPBE": [-1.29, 0.43, 8.0, 8.8, 9.4], "bonds_at_the_saddle": "Ru–Cl 2.41 Å, Cl–Si 2.29 Å", "log10_prefactor": 12.6}, {"step": "RuCl4* + SiH3* → RuCl3* + SiH3Cl*", "note": "Its top is the highest of several saddles.", "rev-vdW-DF2": [-0.32, 0.59, 6.7, 7.8, 8.6], "r²SCAN+rVV10": [-0.36, 0.5, 7.8, 8.6, 9.3], "optB88-vdW": [-0.28, 0.61, 6.6, 7.7, 8.4], "RPBE": [-0.77, 0.4, 8.8, 9.5, 10.0], "bonds_at_the_saddle": "Ru–Cl 3.33 Å, Cl–Si 2.11 Å", "log10_prefactor": 13.0}, {"step": "RuCl4* → RuCl4(g)", "rev-vdW-DF2": [4.35, 4.35, -27.2, -19.4, -13.9], "r²SCAN+rVV10": [4.6, 4.6, -29.9, -21.6, -15.8], "optB88-vdW": [4.27, 4.27, -26.4, -18.6, -13.2], "RPBE": [2.34, 2.34, -5.8, -1.7, 1.2], "log10_prefactor": 18.9}], "SiH3N(CH3)2*": [{"step": "SiH3N(CH3)2* → SiH2N(CH3)2* + H*, with no saddle by assumption", "values": "as above"}, {"step": "SiH3N(CH3)2* → SiH2N(CH3)2* + H*", "rev-vdW-DF2": [-0.07, 0.13, 12.0, 12.2, 12.3], "r²SCAN+rVV10": [-0.03, 0.17, 11.6, 11.9, 12.1], "optB88-vdW": [-0.1, 0.11, 12.3, 12.4, 12.5], "RPBE": [-0.06, 0.16, 11.8, 12.0, 12.1], "bonds_at_the_saddle": "Si–H 2.74 Å", "log10_prefactor": 13.4}, {"step": "SiH3N(CH3)2* → N(CH3)2* + SiH3*", "rev-vdW-DF2": [0.64, 1.11, 2.0, 4.0, 5.4], "r²SCAN+rVV10": [0.72, 1.15, 1.6, 3.6, 5.1], "optB88-vdW": [0.55, 1.02, 2.9, 4.8, 6.0], "RPBE": [0.62, 1.11, 2.0, 4.0, 5.4], "bonds_at_the_saddle": "N–Si 3.60 Å", "log10_prefactor": 13.7}, {"step": "SiH3N(CH3)2* → SiH3N(CH3)2(g)", "rev-vdW-DF2": [2.11, 2.11, -3.1, 0.7, 3.4], "r²SCAN+rVV10": [2.32, 2.32, -5.4, -1.2, 1.8], "optB88-vdW": [1.94, 1.94, -1.3, 2.2, 4.6], "RPBE": [0.89, 0.89, 10.0, 11.5, 12.5], "log10_prefactor": 19.3}]}, "the_precursor_alone": {"about": "One dose and purge of the precursor on the clean face at 400 °C, in rev-vdW-DF2's simulation.", "gases_given_off_less_taken_up_per_nm2": {"Cl2(g)": 44, "RuCl4(g)": -32, "SiCl4(g)": 7.5, "RuCl3(g)": 0.031}, "left_on_each_nm2": {"Cl*": 8.2}, "doubt": "For its gases to leave at 400 °C, the model's crowding has to weaken their binding: Cl2's by at least 1.1 eV. On a real face they may stay, or react in another way.", "one_of_its_routes": "RuCl4(g) → Ru(s) + 2 Cl2(g)", "steps": [{"step": "RuCl4(g) → RuCl4*", "values": "as above"}, {"step": "RuCl4* → RuCl3* + Cl*", "values": "as above"}, {"step": "RuCl3* → RuCl2* + Cl*", "values": "as above"}, {"step": "RuCl2* → RuCl* + Cl*", "values": "as above"}, {"step": "RuCl* → Ru* + Cl*", "values": "as above"}, {"step": "2 Cl* → Cl2(g)", "times": "2", "note": "No minimum was found for Cl2*, whose pieces stand for it.", "rev-vdW-DF2": [3.25, 3.25, -19.3, -13.4, -9.3], "r²SCAN+rVV10": [3.52, 3.52, -22.2, -15.8, -11.3], "optB88-vdW": [3.24, 3.24, -19.2, -13.3, -9.2], "RPBE": [2.45, 2.45, -10.7, -6.3, -3.2], "log10_prefactor": 15.2}, {"step": "Ru* → Ru(s)", "values": "as above"}]}, "by_thermodynamics": {"about": "Each reactant's most favourable overall reaction by itself or with the film, whatever its rate, among the calculated solids and this network's gases, by rev-vdW-DF2's free energy at 300 °C.", "RuCl4": {"reaction": "RuSi(s) + RuCl4(g) → 2 Ru(s) + SiCl4(g)", "electronic energy, and free energy at 200, 300 and 400 °C with each gas at 1 bar, in eV": {"rev-vdW-DF2": [-3.69, -3.5, -3.47, -3.43], "r²SCAN+rVV10": [-3.68, -3.49, -3.46, -3.42], "optB88-vdW": [-3.74, -3.56, -3.53, -3.49], "RPBE": [-3.27, -3.08, -3.05, -3.01]}, "agreement": "The functionals agree on the sign at 300 °C, where they differ by up to 0.48 eV, or 14% of its mean size."}, "SiH3N(CH3)2": {"reaction": "1/2 RuSi(s) + SiH3N(CH3)2(g) → 1/4 Ru2Si3(s) + 1/4 Si3N4(s) + 1/2 H2(g) + 2 CH4(g)", "electronic energy, and free energy at 200, 300 and 400 °C with each gas at 1 bar, in eV": {"rev-vdW-DF2": [-3.24, -3.9, -4.04, -4.17], "r²SCAN+rVV10": [-3.5, -4.17, -4.3, -4.44], "optB88-vdW": [-3.28, -3.95, -4.08, -4.22], "RPBE": [-3.0, -3.67, -3.81, -3.94]}, "agreement": "The functionals agree on the sign at 300 °C, where they differ by up to 0.49 eV, or 12% of its mean size."}}, "decomposition_in_the_gas": {"method": "Single points in Gaussian bases in our DFT code, on PBE0-D3(BJ) structures, for the single steps that a search with the learned potential OrbMol-v2 found likeliest. Saddles have transition-state theory's rates, and bonds that break without one a ceiling, from rejoining at every collision. The rates are for 10 Pa of the vapour in 100 Pa of N2, and are forward ones alone, so less is lost where the products rejoin. Surfaces, chains and routes of several steps aren't counted, and can be far faster. Against 5 measured rates of silanes' and aluminium alkyls' eliminations at high pressure, the rates were off by a mean factor of 18.1 in ωB97M-V, 19.8 in PBE0-D3(BJ) and 86.0 in r²SCAN-D4. As free-energy barriers, in ωB97M-V, 8 differences between them of over 0.2 eV (0.68 on average) were 29% off, and 100% had the right sign. So ωB97M-V missed our pass mark (tenfold, with differences under 50% off and 85% right in sign). No transition metal's rate was checked, nor the slowing at low pressure. These rates aren't in the simulation.", "RuCl4": {"fastest_at_400_°C": "RuCl4 → RuCl3 + Cl", "doubts": ["Some of these results are doubtful; see the notes after them."], "log10 of a ceiling on the calculated channels' forward rate per second at 200, 300 and 400 °C": {"ωB97M-V": [-10.2, -6.2, -3.5], "PBE0-D3(BJ)": [-10.6, -6.5, -3.8], "r²SCAN-D4": [-12.3, -7.9, -4.9], "ωB97M(2)": [-12.5, -8.1, -5.0], "CCSD(T)": [-9.8, -5.9, -3.2]}, "notes_on_the_results": {"doubts": ["The fastest channel, RuCl4 → RuCl3 + Cl, needs a change of spin, so its real rate may be lower by many powers of ten."]}}, "SiH3N(CH3)2": {"fastest_at_400_°C": "SiH3N(CH3)2 → SiHN(CH3)2 + H2", "log10 of the calculated channels' forward rate per second at 200, 300 and 400 °C": {"ωB97M-V": [-14.8, -9.8, -6.3], "PBE0-D3(BJ)": [-13.4, -8.7, -5.3], "r²SCAN-D4": [-12.9, -8.3, -4.9], "ωB97M(2)": [-15.8, -10.6, -7.0], "CCSD(T)": [-15.0, -10.0, -6.5]}}}}, "simulated_growth": {"about": "Simulated every 25 °C. Growth is the metal's atoms a nm² in the last cycle, and counts from 0.15. It's unlimited, as in chemical vapour deposition, if it's over 30 or if a dose of the precursor by itself still deposits over a quarter as much after 200 to 1,900 s of it, on the shared steps, which lack any traps or routes that this cycle's add. That deposit may then still be changing, by tenfold or more. What one reactant deposits otherwise is named at about that share, and etching is a net loss of the metal. Such rates assume an endless supply of gas. Self-limited growth needn't be saturated, since the cycle may clear the residues that stop a reactant by itself. A window is where growth is self-limited, the metal's share of the deposit is within 9 at.% of the film's, the precursor doesn't go on depositing with its residues, and no foreign solid is named. One is named only if it's favoured at the end of every dose (in unlimited growth, of the precursor's), among the elements and the incomplete set of compounds, nearly all binary, that were calculated. The face also has to hold over one atom a nm² of each of its foreign elements, even if only in whole ligands, so a solid may be favoured within a window too. Of several, the one that gains most for each of its atoms is named, though another may be more stable. All four functionals put every checked deposition from a halide, a carbonyl or RuO4 too far uphill, by about half of its enthalpy's mean size, so a lack of growth, or etching, may be false even where they agree.", "doubt": "At 200 °C in RPBE the deposit's ratio of Si to Ru is over an eighth off 1, so some or all of it is another silicide or the metal, though it counts as RuSi. Any metal from the precursor by itself grows at this compound face's rates, though it would soon cover the face, so such growth may be false. RuCl3 (which is assumed to be as volatile as RuI3) leaves as fast as its vapour pressure in the model allows at 400 to 600 °C in rev-vdW-DF2; 375 to 600 °C in r²SCAN+rVV10; 425 to 650 °C in optB88-vdW. That rate is an upper bound, and the pressure can be several powers of ten off, so any etching, onset or end of growth there is unsure. Each functional takes free RuCl4 at its own lowest spin, with 0 unpaired electrons in rev-vdW-DF2, but 4 in r²SCAN+rVV10. On the face they all began from rev-vdW-DF2's spin, so one that favours another may bind it too weakly, by up to several tenths of an eV. In rev-vdW-DF2 at 250 to 400 °C a dose converts or removes nearly all of the main solid in the one layer within reach, so with a deeper reach it might go on.", "rev-vdW-DF2": {"outcomes": {"50 to 100 °C": "no growth of RuSi, with solid C favoured", "125 to 225 °C": "self-limited growth, off the film's composition, with solid C favoured", "250 to 350 °C": "self-limited growth, off the film's composition, with solid C favoured; a dose converts or removes nearly all of the main solid within reach, so the amounts may depend on that assumed depth", "375 to 400 °C": "unlimited growth, off the film's composition, with solid C favoured; a dose converts or removes nearly all of the main solid within reach, so the amounts may depend on that assumed depth", "425 to 650 °C": "unlimited growth, off the film's composition, with solid C favoured"}, "°C": [100, 150, 200, 250, 300, 350, 400], "Ru in a cycle": [0.074, 2.2, 5.7, 8.1, 8.9, 20, 38], "Si in a cycle": [0.11, 3.3, 8.5, 12, 13, 29, 57], "Ru from the precursor alone": [0, 0, 0.015, 0.05, 0.98, 4.9, 25], "still_changing_in_the_last_cycle": "50 °C", "earlier_cycles_that_did_grow_where_the_last_doesn't,_if_ten_or_more": {"50 °C": 40, "75 °C": 25}, "at_100_°C_where_the_cycles_give_no_growth": {"left_on_each_nm2": {"CH3NC*": 8.2, "Si*": 8.0, "SiN(CH3)2*": 2.0}, "most_limiting_step": "RuCl2* → RuCl* + Cl*, in the dose and purge of RuCl4. Its barrier on the bare face is 0.93 eV. Made ten times faster both ways, it raises the growth a few cycles later from 0.074 to 0.13, the most of 22 tried that pile up no residue. Over the last 20 of 200 more cycles the mean growth is 0.12 with that haste, and 0.071 without."}}, "r²SCAN+rVV10": {"outcomes": {"50 to 100 °C": "no growth of RuSi, with solid C favoured", "125 to 225 °C": "self-limited growth, off the film's composition, with solid C favoured", "250 to 350 °C": "self-limited growth, off the film's composition, with solid C favoured; a dose converts or removes nearly all of the main solid within reach, so the amounts may depend on that assumed depth", "375 to 450 °C": "unlimited growth, off the film's composition, with solid C favoured; a dose converts or removes nearly all of the main solid within reach, so the amounts may depend on that assumed depth", "475 to 650 °C": "unlimited growth, off the film's composition, with solid C favoured"}, "°C": [100, 150, 200, 250, 300, 350, 400], "Ru in a cycle": [0.071, 2.8, 3.7, 8.1, 8.3, 9.8, 22], "Si in a cycle": [0.005, 0.26, 5.5, 12, 12, 15, 32], "Ru from the precursor alone": [0, 0, 0, 0.03, 0.4, 2.0, 6.1], "still_changing_in_the_last_cycle": "50 °C", "earlier_cycles_that_did_grow_where_the_last_doesn't,_if_ten_or_more": {"50 °C": 84, "75 °C": 27}, "at_100_°C_where_the_cycles_give_no_growth": {"left_on_each_nm2": {"CH3NC*": 8.2, "SiN(CH3)2*": 4.5}}}, "optB88-vdW": {"outcomes": {"50 °C": "self-limited growth, off the film's composition, with solid C favoured", "75 °C": "no growth of RuSi, with solid C favoured", "100 to 225 °C": "self-limited growth, off the film's composition, with solid C favoured", "250 to 350 °C": "self-limited growth, off the film's composition, with solid C favoured; a dose converts or removes nearly all of the main solid within reach, so the amounts may depend on that assumed depth", "375 to 425 °C": "unlimited growth, off the film's composition, with solid C favoured; a dose converts or removes nearly all of the main solid within reach, so the amounts may depend on that assumed depth", "450 to 650 °C": "unlimited growth, off the film's composition, with solid C favoured"}, "°C": [100, 150, 200, 250, 300, 350, 400], "Ru in a cycle": [0.17, 2.8, 4.4, 7.7, 11, 21, 33], "Si in a cycle": [0.25, 4.2, 6.6, 12, 17, 32, 50], "Ru from the precursor alone": [0, 0.014, 0.0058, 0.068, 1.1, 3.7, 17], "still_changing_in_the_last_cycle": "50 °C"}, "RPBE": {"outcomes": {"50 °C": "no growth of RuSi", "75 °C": "no growth of RuSi, with solid C favoured", "100 to 150 °C": "self-limited growth, off the film's composition, with solid C favoured", "175 °C": "self-limited growth, off the film's composition", "225 °C": "self-limited growth, off the film's composition; a dose converts or removes nearly all of the main solid within reach, so the amounts may depend on that assumed depth", "250 to 425 °C": "self-limited growth, off the film's composition, with solid C favoured; a dose converts or removes nearly all of the main solid within reach, so the amounts may depend on that assumed depth", "450 to 475 °C": "unlimited growth, off the film's composition, with solid C favoured; a dose converts or removes nearly all of the main solid within reach, so the amounts may depend on that assumed depth", "500 to 650 °C": "unlimited growth, off the film's composition, with solid C favoured"}, "°C": [100, 150, 200, 250, 300, 350, 400], "Ru in a cycle": [1.4, 3.1, 0.58, 1.8, 3.4, 4.0, 5.8], "Si in a cycle": [0, 0.056, 0.65, 2.7, 5.0, 6.0, 8.7], "Ru from the precursor alone": [0, 0, 0, 0, 0, 0.012, 0.37], "still_changing_in_the_last_cycle": "325 to 375 °C", "at_75_°C_where_the_cycles_give_no_growth": {"left_on_each_nm2": {"SiN(CH3)2*": 4.4, "RuCl2*": 3.0, "RuCl*": 0.19, "Cl*": 0.056}, "most_limiting_step": "RuCl* → Ru* + Cl*, in the dose and purge of SiH3N(CH3)2. Its barrier on the bare face is 0.96 eV. Made ten times faster both ways, it raises the growth a few cycles later from 0.14 to 0.67, the most of 26 tried that pile up no residue. Over the last 20 of 200 more cycles the mean growth is 0.67 with that haste, and 0.14 without. It makes a bare adatom, which real growth may not need."}}, "rev-vdW-DF2, if every adsorbate crowds every other": {"50 to 125 °C": "no growth of RuSi", "150 °C": "self-limited growth, off the film's composition, with solid C favoured", "175 °C": "self-limited growth, off the film's composition", "200 °C": "self-limited growth, off the film's composition, with solid C favoured", "225 to 250 °C": "self-limited growth, with solid C favoured", "275 °C": "self-limited growth, off the film's composition, with solid C favoured", "300 °C": "self-limited growth, off the film's composition, with solid C favoured; a dose converts or removes nearly all of the main solid within reach, so the amounts may depend on that assumed depth", "325 to 400 °C": "unlimited growth, off the film's composition, with solid C favoured; a dose converts or removes nearly all of the main solid within reach, so the amounts may depend on that assumed depth", "425 to 650 °C": "unlimited growth, off the film's composition"}, "rev-vdW-DF2, if a metal atom can join or leave the film with one halogen, as at a kink": {"50 to 100 °C": "no growth of RuSi, with solid C favoured", "125 to 200 °C": "self-limited growth, off the film's composition, with solid C favoured", "225 °C": "self-limited growth, off the film's composition, with solid C favoured; a dose converts or removes nearly all of the main solid within reach, so the amounts may depend on that assumed depth", "250 to 300 °C": "unlimited growth, off the film's composition, with solid C favoured; a dose converts or removes nearly all of the main solid within reach, so the amounts may depend on that assumed depth", "325 to 650 °C": "unlimited growth, off the film's composition, with solid C favoured"}}, "one_simulated_cycle": {"about": "Cycle 9 of rev-vdW-DF2's simulation at 250 °C, on each nm². Only the largest amounts are given.", "doses": [{"dose": "RuCl4", "gases_given_off_less_taken_up": {"RuCl4(g)": -8.0, "SiCl2(g)": 4.6, "SiCl4(g)": 1.6, "SiHCl3(g)": 1.2, "HCl(g)": 0.74, "C2H2(g)": 0.19, "[RuCl4]2(g)": -0.032}, "left_after_its_purge": {"SiCl3*": 3.3, "CHC*": 2.3, "C2*": 1.6, "RuCl3*": 0.58, "Cl*": 0.28, "CH2C*": 0.094}, "change_in_solids": {"RuSi(s)": 11, "Ru2Si3(s)": -3.0, "Ru4Si3(s)": 0.47, "Ru(s)": 0.15, "Ru5Si3(s)": 0.032}}, {"dose": "SiH3N(CH3)2", "gases_given_off_less_taken_up": {"H2(g)": 46, "SiH3N(CH3)2(g)": -24, "CH3NCH2(g)": 23, "SiHCl3(g)": 3.4, "SiCl2(g)": 0.84, "HCN(g)": 0.71, "C2H2(g)": 0.17}, "left_after_its_purge": {"Si*": 14, "CHC*": 2.5, "CH2C*": 1.2, "C2*": 0.45, "CH3NC*": 0.059}, "change_in_solids": {"RuSi(s)": -11, "Ru2Si3(s)": 7.0, "Ru4Si3(s)": -0.47, "Ru(s)": -0.15, "Ru5Si3(s)": -0.032}}]}, "simulated_window_up_to_400_°C": {"rev-vdW-DF2": "none", "r²SCAN+rVV10": "none", "optB88-vdW": "none", "RPBE": "200 °C", "agreement": "The functionals disagree on whether there is one.", "rev-vdW-DF2, if every adsorbate crowds every other": "none", "rev-vdW-DF2, if a metal atom can join or leave the film with one halogen, as at a kink": "none", "self-limited growth, without the window's other conditions": {"rev-vdW-DF2": "125 to 350 °C", "r²SCAN+rVV10": "125 to 350 °C", "optB88-vdW": "50 and 100 to 350 °C", "RPBE": "100 to 400 °C"}}}